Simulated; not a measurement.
{"material": "amorphous Co₇₅Si₁₅Nb₁₀", "nominal_atomic_percent": {"Co": 75.0, "Nb": 10.0, "Si": 15.0}, "how_its_cells_were_made": "The learned potential PET-OMat-S 1.0 cooled 4 melts of about 100 atoms (starting temperature 2000 to 2300 K) at 22 to 77 K/ps, with its pressure corrected to DFT's, to 45% of their starting temperature, and then to 300 K in a few ps. VASP, in r²SCAN at one k-point, with collinear spin from a ferromagnetic start, then relaxed each glass's atoms and volume at 0 K. So fast a quench leaves more disorder than a real glass has, and the composition may really crystallise or unmix.", "cell": "Number 4 of 4. One cell's values scatter about the glass's.", "atoms_in_the_cell": {"Co": 76, "Nb": 10, "Si": 15}, "structure": {"method": "A learned potential's quench, relaxed in r²SCAN by VASP.", "cubic_cell_side_angstrom": 10.554, "positions_angstrom": {"Co": [[5.64, 6.41, 8.73], [3.7, 4.88, 4.49], [8.61, 1.65, 10.22], [2.04, 8.71, 2.89], [10.52, 3.11, 10.39], [0.3, 0.99, 0.7], [8.79, 1.76, 6.31], [5.68, 3.4, 3.71], [10.35, 5.36, 9.83], [2.46, 8.07, 6.42], [2.09, 3.54, 5.99], [4.25, 9.72, 7.41], [3.13, 8.64, 0.57], [9.55, 5.59, 7.42], [4.49, 2.88, 5.58], [1.95, 4.66, 0.56], [1.45, 10.05, 9.83], [6.0, 10.35, 8.89], [5.32, 5.93, 2.81], [8.84, 7.71, 7.93], [4.15, 1.87, 2.77], [8.3, 10.23, 8.12], [4.73, 8.39, 9.43], [1.87, 6.82, 10.27], [3.31, 6.28, 8.47], [9.06, 0.15, 2.04], [4.98, 1.92, 7.77], [5.91, 1.81, 10.09], [7.81, 10.28, 4.28], [8.9, 8.5, 1.37], [9.37, 2.41, 1.99], [3.64, 4.2, 2.18], [7.36, 10.38, 0.25], [3.71, 0.41, 9.42], [0.6, 6.91, 1.78], [5.52, 0.25, 3.77], [3.88, 3.68, 9.47], [0.56, 9.28, 1.32], [4.54, 4.61, 7.15], [8.49, 4.33, 5.46], [1.57, 4.96, 3.19], [1.62, 2.68, 1.78], [8.94, 6.23, 0.94], [6.88, 9.38, 2.32], [5.02, 10.29, 0.89], [0.9, 6.86, 8.04], [4.68, 7.04, 6.54], [7.5, 7.06, 2.57], [10.04, 10.25, 6.22], [1.88, 10.41, 7.38], [4.19, 9.23, 5.2], [8.94, 3.53, 8.41], [3.01, 6.62, 2.08], [0.38, 5.39, 5.61], [10.21, 7.69, 10.04], [4.23, 5.74, 0.19], [8.24, 3.92, 0.32], [2.01, 2.05, 9.88], [2.58, 0.29, 1.28], [9.54, 9.94, 10.1], [10.52, 7.86, 6.09], [7.09, 6.01, 6.94], [5.63, 3.73, 1.15], [7.68, 2.22, 4.24], [6.67, 3.27, 6.44], [9.74, 5.92, 3.49], [6.41, 8.46, 7.45], [10.36, 4.54, 1.64], [8.1, 5.8, 9.23], [0.95, 0.65, 3.05], [4.49, 8.72, 2.8], [3.42, 0.9, 5.7], [1.36, 7.07, 4.33], [1.48, 9.73, 5.03], [6.62, 5.8, 0.59], [0.94, 1.49, 5.69]], "Nb": [[9.81, 8.68, 3.77], [6.34, 4.07, 9.03], [1.58, 4.3, 8.42], [7.75, 4.51, 2.78], [6.81, 1.65, 1.93], [10.38, 3.32, 4.03], [6.34, 8.01, 4.62], [6.24, 0.41, 6.15], [7.34, 8.09, 9.9], [10.5, 1.33, 8.37]], "Si": [[8.68, 6.63, 5.33], [2.57, 8.51, 8.65], [8.21, 8.95, 6.11], [2.43, 2.64, 3.96], [0.09, 9.13, 8.12], [5.37, 7.67, 1.1], [3.94, 2.09, 0.61], [3.7, 7.17, 4.31], [3.2, 0.01, 3.55], [5.98, 5.25, 5.1], [7.4, 1.77, 8.19], [2.7, 2.02, 7.65], [2.52, 5.8, 6.32], [10.37, 3.4, 6.64], [9.67, 0.87, 4.26]]}}, "density": {"method": "The volume that VASP's r²SCAN gave after the learned potential's quench.", "known_error": "Against 31 measured amorphous metals it was 3% high on average, and its root-mean-square error in a change was 9%.", "g_per_cm3": 8.23}}